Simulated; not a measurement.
{"formula": "AgNbO3", "space_group": "R-3", "property": "effective masses", "method": {"name": "r²SCAN without spin–orbit coupling or phonons, as the bare bands' conductivity masses, averaged over each edge's carriers at 300 K", "program": "The DFT code and BoltzTraP2 26.3.1", "known_error": "We have no test on bands as narrow as its holes', whose masses depend strongly on the functional, and whose real carriers often hop as small polarons, while in our tests the electrons' masses of 12 semiconductors were 8% off HSE06's."}, "notes": ["A carrier's mass is the harmonic mean over directions.", "The distance to the next band is the least at one k-point, among the states within 0.1 eV of the edge.", "Coordinates of k are in the reciprocal axes of the conventional cell.", "The remaining notes are on the crystal's structure and ground state.", "r²SCAN puts Cu's and Ag's filled d levels too high, so such a compound's gap is typically 0.8 to 1.5 eV too narrow, and can close."], "structure": {"cell": {"a": 5.358, "c": 16.283}, "sites": [["Ag", "6c", 0, 0, 0.1406], ["Nb", "6c", 0, 0, 0.3496], ["O", "18f", 0.0105, 0.3961, 0.9315]], "relaxed_in": "r²SCAN", "starting_structure": "a calculated one from the Open Quantum Materials Database"}, "values": {"electron_mass_mₑ": 2.0, "electron_masses_by_direction_mₑ": {"in the ab plane": 4.4, "along c": 0.96}, "electron_density_of_states_mass_mₑ": 6.8, "effective_density_of_conduction_states_at_300_K_per_cm3": 4.4e+20, "conduction_bottom_at": "near k = (0.07, 0.15, 0.04)", "distance_to_the_next_conduction_band_eV": 0.52, "hole_mass_mₑ": 3.1, "hole_masses_by_direction_mₑ": {"in the ab plane": 4.0, "along c": 2.1}, "hole_density_of_states_mass_mₑ": 9.8, "effective_density_of_valence_states_at_300_K_per_cm3": 7.7e+20, "valence_top_at": "near k = (0.12, −0.04, 0.51)", "distance_to_the_next_valence_band_eV": 0.0}, "ground_state": {"method": "r²SCAN", "program": "dft", "energy_above_hull_meV_per_atom": 11, "magnetic_order": "none"}, "notes_on_the_results": {"notes": ["The remaining notes are on the crystal's structure and ground state.", "The crystal lies 11 meV per atom above another structure of this formula, one built by analogy in space group C2/m."]}, "run_times": {"this_property": ["r²SCAN single point with band energies, 2 runs (10 atoms, 81 k-points): 6 s (bands at 2 k-points) and 10 s (bands at 74 k-points) on 4 vCPUs (AMD EPYC).", "r²SCAN single point with band energies, 4 runs (10 atoms, 81 k-points): from 9 s (bands at 265 k-points) to 12 s (bands at 320 k-points) on 16 vCPUs (AMD EPYC), summing to 40 s.", "BoltzTraP2, band interpolation and Boltzmann transport (10 atoms, 6 bands, 573 irreducible k-points): 12 s on 4 vCPUs (AMD EPYC).", "Together these used 13 vCPU-minutes."]}}